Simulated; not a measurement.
{"formula": "MgCO3", "space_group": "R-3c", "property": "point defect", "of": {"defect": "Cl on O's site"}, "method": {"name": "r²SCAN supercell at one k-point, searched from several starting structures in PBEsol, corrected for its size, and set against HSE06's band edges", "program": "VASP 6.6.1, with our DFT code for the band edges and the permittivity, and pydefect 0.10.1 for the correction", "known_error": "Twenty donors' levels were 0.15 eV from measured ones on average, but the seven deeper than 0.1 eV were 0.4 off and the worst 1.4; formation energies were 0.5 eV off for Schottky and Frenkel pairs, nearly all in halides, and a like calculation of neutral oxygen vacancies was 0.8 eV off."}, "notes": ["Charges from +1 to −1 were calculated, in a supercell of 110 atoms whose images lie 10.3 Å apart. There, at one mean-value k-point, away from Γ, VASP relaxed ten defect structures with PBEsol, and then, with r²SCAN, the best at each charge that the defect held. A relaxation stops, often at its first step in the second functional, once it is predicted to gain under 4 meV more in the first or 8 meV in the second, and that gain is counted. One that runs out of steps may have up to 50 meV left. The size correction (after Kumagai and Oba) uses a static permittivity of 5.5 to 7.1 by axis.", "The remaining notes are on the crystal's structure and ground state.", "The gap in r²SCAN is typically 20 to 30% too narrow, by our tests."], "caution": "Some of these results are doubtful; see the notes after them.", "values": {"host_band_gap_eV": 7.16, "stable_charges": [1, 0, -1], "transition_levels": [{"charges": "+1/0", "above_valence_band_eV": 4.53, "below_conduction_band_eV": 2.63}, {"charges": "0/-1", "above_valence_band_eV": 5.58, "below_conduction_band_eV": 1.58}], "formation_energy_with_fermi_level_at_valence_band_top_eV": {"+1": 0.05, "0": 4.58, "-1": 10.16}, "formation_energy_with_fermi_level_in_mid_gap_eV": 3.63, "growth_for_these_energies": {"favours_the_defect": "most", "chemical_potentials_from_elements_at_0_K_eV": {"Cl": -1.2, "O": -2.32}, "in_equilibrium_with": ["elemental C", "Cl₂ gas at 1000 K and 1 bar", "solid MgCl₂ from the Materials Project"]}, "unpaired_electrons": {"+1": 0, "0": 1, "-1": 0}, "capture_of_a_carrier": {"charge_before": 0, "captures": "hole", "zero_phonon_line_eV": 4.53, "relaxation_energy_eV": 2.21, "mean_phonon_energy_meV": 88, "huang_rhys_factor": 25.1, "classical_barrier_to_nonradiative_capture_eV": 0.61, "emission_peak_if_radiative_eV": 2.32, "emission_width_at_300_K_eV": 1.08}}, "structure": {"cell": {"a": 4.636, "c": 14.949}, "sites": [["Mg", "6b", 0, 0, 0], ["C", "6a", 0, 0, 0.25], ["O", "18e", 0.277, 0, 0.25]], "relaxed_in": "r²SCAN", "starting_structure": "a measured one from the Crystallography Open Database"}, "ground_state": {"method": "r²SCAN", "program": "our DFT code", "energy_above_hull_meV_per_atom": 0, "magnetic_order": "none"}, "notes_on_the_results": {"notes": ["Aligned by the mean electrostatic potential, HSE06's valence-band top lies 0.94 eV below r²SCAN's, and its conduction-band bottom 0.44 eV above r²SCAN's, whose gap is 5.78 eV with the supercell's settings. Unless it is said below, a deep level stays put while those edges move, so its depth changes by that edge's shift.", "At a charge of +1, it has 1 C at 1.74 Å and 2 Mg at 2.38 Å, where O had 1 C at 1.28 Å and 2 Mg at 2.10 Å. At a charge of 0, with one unpaired electron and 57% of the atoms' spin on one C, it has 1 C at 1.93 Å and 2 Mg at 2.29 Å, where O had 1 C at 1.28 Å and 2 Mg at 2.10 Å. At a charge of −1, it has 2 Mg at 2.24 Å and 1 C at 2.29 Å, where O had 1 C at 1.28 Å and 2 Mg at 2.10 Å, and lies 0.3 Å off the site, and one C atom has moved 0.9 Å away from the defect's site.", "At a charge of 0 the defect can capture a hole from the valence-band top, which frees 4.53 eV. The atoms then move, by 2.1 amu^½ Å in mass-weighted distance, and give 2.21 eV to phonons, so the emission peaks at 2.32 eV. Of that relaxation, 0.41 eV is the correction for the cell's size, mostly for the ions' polarisation beyond it. The motion and its forces are only those within the cell. By the forces that set off that motion, the phonons' mean energy is 88 meV, and so the Huang–Rhys factor is 25. That makes the band 1.04 eV wide at half its height in the cold, and 1.08 eV at 300 K. The two states' parabolas cross 0.61 eV up, which is the classical barrier to capture without light. Any error in HSE06's gap passes into these energies. Stiff modes rule the phonons' mean energy, so the Huang–Rhys factor is a lower bound. The hole is taken from its band's edge, though by this method it first traps itself in this crystal, by 0.87 eV, which would lower the zero-phonon line by as much. In our tests in GaN, this method's emission peaks were 0.15 to 0.9 eV too low.", "Cl₂ and O₂ are taken as no richer than at 1000 K and 1 bar, and all else is at 0 K. The supercell's shape and volume were held, and the strain around this Cl reaches its images, so the formation energies may be too high or too low.", "Only the nearest neighbours are listed, so longer bonds may be left out. HSE06 often makes so wide a gap too narrow, by a few tenths of an eV or, in the widest, by over 2 eV, so levels may lie further from one edge or both than is given, and one just inside the true gap may be missed. The edges' error also passes into the formation energies of charged states, and of those with a shallow or localised carrier.", "The remaining notes are on the crystal's structure and ground state.", "Learned potentials relaxed some other structures of this formula and put them higher, and DFT didn't calculate them, so one may still be lower."]}, "run_times": {"this_property": ["Our DFT code, r²SCAN single point (10 atoms, 100 k-points): 6 s on 4 vCPUs (AMD EPYC).", "Our DFT code, HSE06 single point with band energies (10 atoms, 4×4×4 k-mesh, bands at 4 k-points): 15 s on 16 vCPUs (AMD EPYC).", "Our DFT code, r²SCAN single point with band energies (10 atoms, 200 k-points, bands at 4 k-points): 4 s on 4 vCPUs (AMD EPYC).", "Our DFT code, r²SCAN DFPT Γ-point phonons, permittivity and Born charges with their ground state (10 atoms, 100 k-points, further k-points of its own for the field's response): 9 s on 16 vCPUs (AMD EPYC).", "pydefect, finite-size charge corrections, 11 runs: 2 to 3 s each on 4 vCPUs (AMD EPYC), summing to 32 s.", "Its runs, timed or not, include those on the perfect crystal, and any on an element, but not those behind its hull of competing phases."]}}